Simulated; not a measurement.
{"formula": "ThV2O6", "space_group": "C2/m", "property": "orbital make-up of the electronic states", "method": {"name": "r²SCAN+U (U = 1 eV on V), with Löwdin's projections of the states", "program": "our DFT code", "known_error": "In our tests on eleven compounds of Cr to Ni, VASP's U, which acts on other orbitals than our DFT code's, gave the d states 1 to 9 points more of the valence edge, in one made the lowest empty state another band's, and moved the d states' centre up by up to 0.4 eV and the anion's p down by up to 0.6 in the five where those were compared, while another choice of orbitals often changes a share by 10 to 60% of itself."}, "notes": ["Our DFT code projects the states on free atoms' orbitals, made orthogonal by Löwdin's method, and our own script averages over energy, so counts and shares are approximate.", "A shell's centre is the mean energy of the middle 80% of its filled states, over all its element's atoms, and its marks are the means around their 10% and 90% points. Its count includes its share of the bonds, so a formally empty shell has one too.", "What a shell has below the lowest energy that is counted, as in the 2s bands of N, O and F, is left out, so its count can be short.", "Energies are from the valence-band top, and states are counted down to −12 eV. A shell may have gaps between its marks, so its centre is a mean and needn't be a level. Weight in a distant band can pull a mark far out, and the centre too.", "The U lowers the filled states of the shell that it acts on and raises the empty ones, so these figures depend on its size.", "The shares of the highest filled and the lowest empty state are means over any states that are degenerate with them. Those within 0.3 eV can differ, since a flatter band nearby can outweigh that state.", "In reality the 5f states of Th are much changed by spin–orbit coupling and by correlation, which are left out, so their figures are only a rough guide.", "The rest of the states lies in shells that aren't named, such as most elements' outer s, or in no orbital, as between the atoms. Most metals' empty p shells aren't projected on, so their neighbours' counts and shares take in part of that weight.", "The d shell of Th is wide enough to take in part of the neighbours' states, so its weight in the filled states can be too high.", "The f shell of Th is empty in the free atom, so its count is mixed in from other states, and its weight in the filled states depends much on the projection.", "r²SCAN puts the empty f levels of Th too low, so their share of the lowest empty states can be too high.", "These states are calculated without spin–orbit coupling, which would split Th 5f and Th 6d.", "The remaining notes are on the crystal's structure and ground state.", "r²SCAN+U can choose the wrong magnetic order, or give one to a crystal that really has none.", "A U can give moments to a compound with one d electron that really has none, as it does the metal SrVO₃, and VO₂, whose ions really pair.", "With a U, an order of the d orbitals can distort a crystal far more than it really does."], "caution": "The crystal's structure or ground state is in some doubt; see the notes after the results.", "values": {"filled_shells": {"Th 6d": {"electrons_per_atom": 1.2, "centre_eV": -4.64, "lower_mark_eV": -5.8, "upper_mark_eV": -2.4}, "Th 5f": {"electrons_per_atom": 0.6, "centre_eV": -3.37, "lower_mark_eV": -5.1, "upper_mark_eV": -1.8}, "V 3d": {"electrons_per_atom": 2.9, "centre_eV": -3.65, "lower_mark_eV": -5.7, "upper_mark_eV": -0.2}, "O 2p": {"electrons_per_atom": 4.8, "centre_eV": -3.73, "lower_mark_eV": -5.6, "upper_mark_eV": -2.1}}, "shares_within_0.3_eV_of_the_valence_band_top_percent": {"V 3d": 73, "O 2p": 23, "Th 5f": 1, "Th 6d": 1, "the rest": 2}, "shares_within_0.3_eV_of_the_conduction_band_bottom_percent": {"V 3d": 79, "O 2p": 14, "Th 6d": 2, "Th 5f": 2, "the rest": 2}, "shares_of_the_highest_filled_state_percent": {"V 3d": 57, "O 2p": 37, "Th 5f": 3, "the rest": 3}, "shares_of_the_lowest_empty_state_percent": {"V 3d": 78, "O 2p": 15, "Th 5f": 3, "Th 6d": 1, "the rest": 2}, "other_spins_edge_below_the_valence_band_top_eV": 1.68, "other_spins_edge_above_the_conduction_band_bottom_eV": 0.75, "top_and_bottom_have_opposite_spins": false}, "structure": {"cell": {"a": 4.934, "b": 8.974, "c": 4.987, "beta": 91.82}, "sites": [["Th", "2a", 0, 0, 0], ["V", "4h", 0, 0.339, 0.5], ["O", "4i", 0.3687, 0, 0.7174], ["O", "8j", 0.1887, 0.1818, 0.2865]], "relaxed_in": "r²SCAN+U (U = 1 eV on V)", "starting_structure": "a guess, made by putting other elements into another crystal's structure, and relaxing or resizing it with learned potentials"}, "ground_state": {"method": "r²SCAN+U", "program": "our DFT code", "energy_above_hull_meV_per_atom": 26, "magnetic_order": "ferromagnetic", "kind_of_order_is_decided_in_this_method": false}, "notes_on_the_results": {"notes": ["The remaining notes are on the crystal's structure and ground state.", "The crystal's relaxation began in space group P-31m with 9 atoms in the primitive cell, and didn't keep that symmetry.", "Learned potentials relaxed some other structures of this formula and put them higher, and DFT didn't calculate them, so one may still be lower.", "The magnetic order is undecided, since the lowest states are too close to rank with confidence.", "The electrons with a U may settle in several states, and this is the lowest that a search found in this cell."]}, "run_times": {"this_property": ["Our DFT code, r²SCAN+U single point with density of states (9 atoms, 180 k-points, 1,859-point k-mesh for the density of states, spin-polarised): 27 s on 16 vCPUs (AMD EPYC)."]}}